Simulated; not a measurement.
{"formula": "Fe2PaVO8", "space_group": "I-4m2", "property": "refractive index and optical absorption", "method": {"name": "r²SCAN+U by independent particles, moved to HSE06's gap, without excitons, local fields, phonons or spin–orbit coupling", "program": "dft", "known_error": "We have no test on magnets, and in our tests on 54 other crystals with direct gaps over 1.2 eV, it missed the refractive index measured below the gap by 3% on average."}, "notes": ["In a magnet one shift for all transitions is crude, and those within an ion's own shell, which colour many such crystals, are missing. If p, d or f levels of Pa form a band edge, spin–orbit coupling mixes them, which can brighten a weak or forbidden transition, though not one that parity forbids, and can shrink the spread between polarisations. r²SCAN+U misplaces the f levels of Pa, so the transitions from or to them are unreliable.", "The onsets share the error of HSE06's gap. In our tests on 44 magnetic insulators of 3d metals, HSE06 missed the measured gap, mostly an edge of absorption, by 0.7 eV on average, and was usually too wide.", "The remaining notes are on the crystal's structure and ground state.", "Few compounds of Pa have been made, so a missing competing phase is likelier than usual.", "In our tests on oxides, the gap in r²SCAN with a U missed measured ones by 0.5 eV on average, and was about as often too wide as too narrow.", "With spin–orbit coupling a gap in r²SCAN+U is usually too narrow, so it needn't be nearer the real one than the gap without.", "r²SCAN+U can choose the wrong magnetic order, or give one to a crystal that really has none."], "caution": "Some of these results are doubtful; see the notes after them.", "structure": {"cell": {"a": 6.535, "c": 6.734}, "sites": [["Fe", "2a", 0, 0, 0], ["Fe", "2c", 0, 0.5, 0.25], ["Pa", "2b", 0, 0, 0.5], ["V", "2d", 0, 0.5, 0.75], ["O", "8i", 0.2213, 0, 0.181], ["O", "8i", 0.314, 0, 0.5463]], "relaxed_in": "r²SCAN+U (U = 2.5 eV on Fe and 1 eV on V)", "starting_structure": "a calculated one from the Alexandria database"}, "values": {"refractive_index_at_long_wavelengths": 2.54, "electronic_permittivity": 6.45, "refractive_index_at_589_nm": 2.86, "refractive_index_at_589_nm_by_polarisation": {"across c": 2.92, "along c": 2.73}, "birefringence_at_long_wavelengths": 0.127, "birefringence_at_589_nm": 0.189, "abbe_number": null, "onset_of_direct_absorption_at_1_per_μm_eV": 2.17, "onset_above_band_gap_eV": 0.29, "onset_of_direct_absorption_at_10_per_μm_eV": 2.88, "direct_absorption_at_589_nm_per_μm": 0.88, "efficiency_of_an_ideal_solar_cell_0.5_μm_thick_by_direct_absorption_percent": 17.6}, "ground_state": {"method": "r²SCAN+U", "program": "dft", "energy_above_hull_meV_per_atom": 305, "magnetic_order": "antiferromagnetic"}, "notes_on_the_results": {"notes": ["Every transition is moved up by 0.90 eV, which makes the least direct gap 1.93 eV, as in HSE06. The band gap in HSE06 is 1.88 eV, and without phonons nothing is absorbed between the two.", "The transition across r²SCAN+U's least direct gap is forbidden or nearly so: its Kane energy 2|p|²/m is under 0.01 eV. The first transition at that point whose mean Kane energy is 1 eV or more lies 1.93 eV higher.", "Some polarisation reaches 1 per μm at 2.10 eV, and at 2.31 eV all of them do, a spread of 0.21 eV. By axis, it is first reached at 2.10 eV across c and 2.31 eV along c.", "Up to 9 eV, the mean ε₂, smoothed by 0.1 eV, has peaks of 8.0 at 3.8 eV, 7.0 at 4.8 eV and 5.9 at 6.2 eV.", "Light of 589 nm lies above the direct gap, so the index there is the real part of a complex one, which we haven't tested and which can change fast with the wavelength. The mean index rises by 0.3376 from 656 to 486 nm, for an Abbe number of 5.5, which doesn't count, since the crystal absorbs at or near those wavelengths.", "Sunlight (AM1.5G) offers 17.4 mA/cm² above the band gap of 1.88 eV, of which a film 500 nm thick on a mirror, with no reflection at its front, absorbs 12.1. With only the radiative loss of a perfect absorber with that gap, a film's efficiency would be 17.6%.", "Spin–orbit coupling, which is left out, narrows the band gap by an estimated 0.19 eV, and may move the onsets by as much. The absorption at 589 nm could then be much stronger.", "The remaining notes are on the crystal's structure and ground state.", "The ground state's band edges weren't searched for again with spin–orbit coupling, so its gap with that may be too wide."]}, "run_times": {"this_property": ["HSE06 single point with band energies (48 atoms, 16 k-points, bands at 3 k-points, spin-polarised): 7.7 min on 32 vCPUs (AMD EPYC).", "r²SCAN+U single point with independent-particle optics, 2 runs (48 atoms, 4×4×4 k-mesh, spin-polarised): 5.8 min (1 k-point for the optics, 168 empty bands) and 39 min (238 empty bands, k·p interpolation between the k-points) on 16 vCPUs.", "Together these used 16 vCPU-hours."]}}